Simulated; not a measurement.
{"formula": "Ag2PdIrF8", "space_group": "P-1", "property": "surface energy and band edges", "of": {"face": "(1 0 0)", "termination": "Ag, with F at 0.48 Å beneath it as cut"}, "method": {"name": "r²SCAN on a slab", "program": "dft"}, "notes": ["The cut breaks 16.3 Ag–F (2.36 to 2.48 Å) bonds per nm², for the two new faces together.", "The slab is bare and stoichiometric. A learned potential (PET-OMat) chose its cut and starting positions, from which r²SCAN relaxed it.", "The values leave out spin–orbit coupling.", "The remaining notes are on the crystal's structure and ground state.", "The magnetic orders were compared without spin–orbit coupling, which is strong on Ir, and can change which is lowest.", "r²SCAN can choose the wrong magnetic order, or give one to a crystal that really has none."], "caution": "Some of these results are doubtful; see the notes after them.", "structure": {"cell": {"a": 4.808, "b": 5.207, "c": 7.083, "alpha": 86.31, "beta": 89.76, "gamma": 86.41}, "sites": [["Ag", "2i", 0.4461, 0.5127, 0.7468], ["Pd", "1a", 0, 0, 0], ["Ir", "1b", 0, 0, 0.5], ["F", "2i", 0.1346, 0.1339, 0.7393], ["F", "2i", 0.1124, 0.291, 0.3424], ["F", "2i", 0.3071, 0.7342, 1.0094], ["F", "2i", 0.3451, 0.7976, 0.4657]], "relaxed_in": "r²SCAN", "starting_structure": "a calculated one from the Alexandria database", "slab": {"atoms": 72, "thickness_A": 14.4, "surface_cell": {"a": 8.52, "b": 9.06, "gamma": 107.4}}}, "values": {"surface_energy_J_per_m2": null, "ionisation_energy_eV": null, "electron_affinity_eV": null}, "ground_state": {"method": "r²SCAN", "program": "dft", "energy_above_hull_meV_per_atom": 25, "magnetic_order": "antiferromagnetic", "kind_of_order_is_decided_in_this_method": false}, "notes_on_the_results": {"notes": ["More than 3.5 Å below the face, neighbouring atoms move 0.7 Å against each other as the slab relaxes, so it may no longer be a piece of this crystal. So its figures are unreliable, and none is given as a value.", "The remaining notes are on the crystal's structure and ground state.", "The magnetic order is undecided, since the lowest states are too close to rank with confidence.", "The gap depends on the order: in r²SCAN and on the same k-points, another state, with a net moment of 1.0 μB per formula unit, has a gap that is 0.13 eV narrower.", "Without a U, the gap in r²SCAN of a compound with moments on an open d shell can be several times too narrow."], "on_the_method": {"known_error": "None applies, since it gives no value."}}, "run_times": {"this_property": ["The learned potential PET-OMat, first guess at the structure, which DFT may not use (24 atoms): 10 s on 4 vCPUs (Intel Xeon).", "The learned potential PET-OMat, screening and relaxations of candidate slabs, 4 runs: from 2.0 min (at most 96 atoms, 1 face) to 12 min (at most 96 atoms, 12 faces) on 16 vCPUs, summing to 23 min.", "r²SCAN relaxation in a fixed cell, 7 runs (spin-polarised, cell with vacuum): from 3.4 min (72 atoms, 9 k-points, 10 steps) to 14 min (120 atoms, 9 k-points, 15 steps) on 16 vCPUs (Intel Xeon), summing to 50 min.", "r²SCAN single point, 12 runs (spin-polarised): from 21 s (24 atoms, 112 k-points) to 8.6 min (120 atoms, 16 k-points, cell with vacuum) on 16 vCPUs, summing to 31 min.", "r²SCAN single point with band energies, 5 runs (spin-polarised): from 15 s (24 atoms, 3×3×3 k-mesh, bands at 1 k-point) to 8.1 min (96 atoms, 16 k-points, bands at 20 k-points, cell with vacuum) on 16 vCPUs, summing to 16 min.", "HSE06 single point with band energies (24 atoms, 3×3×3 k-mesh, bands at 6 k-points, spin-polarised): 76 s on 16 vCPUs (AMD EPYC).", "HSE06 single point, 2 runs (72 atoms, spin-polarised, cell with vacuum): 5.3 min (4 k-points) and 10 min (6 k-points) on 16 vCPUs (AMD EPYC).", "Together these used 37 vCPU-hours.", "These runs were for 4 cuts of its faces together."]}}